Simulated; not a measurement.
{"formula": "Sr3Al2ZrO8", "space_group": "P-3m1", "property": "electric field gradients and quadrupole couplings", "method": {"name": "r²SCAN", "program": "dft", "known_error": "In our tests on 74 crystals, 83 quadrupole couplings of various elements lay typically 10% from the measured ones, and within 25% four times in five, though small ones can be far off."}, "notes": ["The gradients are for atoms at rest. Vzz is the tensor's principal value of largest size. A coupling is the size of eQVzz/h, for the isotope's tabulated quadrupole moment Q (Stone, IAEA, INDC(NDS)-0833, 2021). A site's number counts its element's sites in the structure's order.", "The remaining notes are on the crystal's structure and ground state.", "The gap in r²SCAN is typically 20 to 30% too narrow, by our tests."], "values": {"sites": {"Sr1": {"Vzz_1e21_V_per_m2": -4.44, "asymmetry": 0.0, "isotope": "87Sr", "quadrupole_coupling_size_MHz": 32.8, "highest_NQR_line_MHz": 5.46}, "Sr2": {"Vzz_1e21_V_per_m2": -9.84, "asymmetry": 0.0, "isotope": "87Sr", "quadrupole_coupling_size_MHz": 72.6, "highest_NQR_line_MHz": 12.1}, "Al": {"Vzz_1e21_V_per_m2": -3.63, "asymmetry": 0.0, "Vzz_axis": "along c (towards a neighbouring O)", "isotope": "27Al", "quadrupole_coupling_size_MHz": 12.9, "highest_NQR_line_MHz": 3.86}, "Zr": {"Vzz_1e21_V_per_m2": -3.97, "asymmetry": 0.0, "isotope": "91Zr", "quadrupole_coupling_size_MHz": 16.9, "highest_NQR_line_MHz": 5.07}, "O1": {"Vzz_1e21_V_per_m2": -0.53, "asymmetry": 0.0, "isotope": "17O", "quadrupole_coupling_size_MHz": 0.33, "highest_NQR_line_MHz": 0.099}, "O2": {"Vzz_1e21_V_per_m2": 0.93, "asymmetry": 0.47, "isotope": "17O", "quadrupole_coupling_size_MHz": 0.575, "highest_NQR_line_MHz": 0.166}}}, "structure": {"cell": {"a": 5.635, "c": 7.092}, "sites": [["Sr", "1a", 0, 0, 0], ["Sr", "2d", "1/3", "2/3", 0.3432], ["Al", "2d", "1/3", "2/3", 0.7883], ["Zr", "1b", 0, 0, 0.5], ["O", "2d", "1/3", "2/3", 0.0267], ["O", "6i", 0.17, 0.83, 0.6767]], "relaxed_in": "r²SCAN", "starting_structure": "a calculated one from the Alexandria database"}, "ground_state": {"method": "r²SCAN", "program": "dft", "energy_above_hull_meV_per_atom": 71, "magnetic_order": "none"}, "notes_on_the_results": {"notes": ["By Löwdin's projections, Al's p orbital along the axis of Vzz holds 0.45 electrons, and the two across it 0.43 each on average. These counts move charge from anions to cations, so they compare only between sites with like neighbours, and to about 0.03 electron. In our tests an imbalance of under 0.2 electron followed the gradient poorly."]}, "run_times": {"this_property": ["r²SCAN single point with electric field gradients (14 atoms, 243 k-points): 12 s on 4 vCPUs (AMD EPYC).", "r²SCAN single point (14 atoms, 243 k-points): 15 s on 4 vCPUs (AMD EPYC).", "Together these used 1.8 vCPU-minutes."]}}